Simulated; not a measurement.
{"film": "amorphous In–Ga–Zn oxide (In:Ga:Zn = 1:3:6)", "defect": "one added H", "method": "Plane-wave PAW DFT in VASP 6.6.1, with the potentials In_d, Ga_d_GW, Zn, O and H, at 450 eV, in a periodic amorphous cell of about 72 metal atoms, made self-consistent at the one k-point (¼, ¼, ¼). Each run begins with a rough one in PBEsol, which in a charged cell gives a BRMIX warning, as it starts from neutral atoms. Every run is a single point at a structure that r²SCAN relaxed in our DFT code, in a cell that a learned potential had quenched. A defect's structure is a minimum from a search about one site. It needn't be the lowest there, nor its charge the stable one. The cell has one defect for about 100 O, and a uniform background cancels any charge. Its O are matched to the perfect film's by the least movement, which also names any vacant site, and a distance from the defect is from the nearest of that site and its H. r²SCAN and LAK are meta-GGAs, and HSE06 is a screened hybrid. A quadrupole coupling, as NMR sees it, is C_Q = eQV_zz/h, where V_zz is the largest principal value in size of the electric field gradient at the nucleus, with the atoms at rest and no spin. η is that tensor's asymmetry, from 0 to 1, and near 1 the sign of C_Q means little. Q is 2.85783 for ²H, −25.58 for ¹⁷O, 772 for ¹¹⁵In, 107 for ⁷¹Ga and 122 for ⁶⁷Zn, in mb (Pyykkö, Mol. Phys. 116, 1328, 2018), the last good to 8%. The cores are frozen, so their polarisation is left out. The atoms described are any H, any hydroxyl's O, the nearest metal to any H on metal and, where electrons are trapped, the nearby metal or pair of metals whose spheres gain most s electrons in r²SCAN. Beside an H, those must also match the metals that hold the electrons in our DFT code. If that leaves no O or no metal, the most changed one is added, which is that within 4 Å whose 1s level the defect moves most, up or down. In, Ga and Zn count as bonded to O within 2.65, 2.35 and 2.5 Å, and to H within 2.45, 2.2 and 2.25, and H to O within 1.3.", "film's_making": "The film is modelled by 8 cubic, periodic and stoichiometric cells of 154 atoms, with no surface and no hydrogen of their own. A learned potential cooled each from a melt, at 10 K/ps from 1,900 to 700 K, at no pressure. r²SCAN relaxed the cells to zero pressure, though a cube keeps a shear stress of about 1 GPa, and aged them: it put a vacancy (neutral, and +2) or a proton at each O, or a hydride beside each metal atom, relaxed, undid that and relaxed again, and kept any form that was over 0.04 eV lower with no O–O or metal–metal bond. A wider search can still find lower ones. A sputtered or ALD film isn't made so, and its structure may differ.", "known_errors": "Against PySCF's r²SCAN with all electrons in 11 small molecules, the gradients at In, Ga and Zn were on average 10 to 12% too small with the usual potentials, and 2 to 4% with semicore ones, which free the next s and p shells. With either they were about 4% too small at O, and 3% too large at H. In four cells of amorphous InGaZnO₄, semicore potentials raised In's by 10%, Ga's by 9% and Zn's by 4%. No value here is corrected for that. In five defects' cells with the usual potentials, a cutoff of 600 eV or four k-points moved an element's in r²SCAN by under 1% on average. No larger cell was tried, and no second code has repeated a film.", "lab_check": "Against seven measured couplings of Zn, Ga and O in crystalline oxides and hydroxides, r²SCAN's median miss was 20%, which misses our bar of 15%, LAK's 20% and HSE06's 18%. r²SCAN's were 20 to 26% too small at three Ga, 43% at the one Zn, and up to 17% too large at three O. With semicore potentials, which we tried afterwards, its median miss was 18%. We found none at In or H, or in a film.", "series": "Quadrupole couplings: added H atoms in amorphous In–Ga–Zn oxide (In:Ga:Zn = 1:3:6)", "cell": {"name": "cell 7, site 91", "atoms_with_no_defect": "In7 Ga21 Zn42 O84", "side_Å": 12.59, "film's_density_g/cm³": 5.44}, "charge": "+1", "hydrogen_is": "a hydroxyl", "atoms_within_4_Å_of_the_defect_or_described_below,_by_their_numbers_in_this_cell,_xyz_in_Å": "H 154: 0.00 0.00 0.00; O 123: 0.42 -0.06 -0.87; Zn 45: 1.72 -1.60 -0.78; O 131: 0.52 -0.05 2.44; Zn 35: -0.86 -0.45 -2.35; Zn 48: 0.77 1.73 -1.77; O 99: 0.98 -2.60 0.63; O 109: -2.42 -0.96 -1.37; Ga 17: 1.26 -1.75 2.27; O 149: 2.29 2.25 0.80; O 91: 0.00 3.29 -0.86; O 117: 3.32 -0.34 -0.75; O 112: -0.39 1.23 -3.25; O 110: -2.44 2.35 0.96; In 6: 2.37 1.06 2.44; Zn 57: -0.73 -3.55 0.72; Zn 69: 3.40 1.69 -0.62; O 82: -1.32 -2.77 2.33; O 113: 3.06 -1.00 2.20; Zn 41: -2.00 3.33 -0.68; Ga 13: -3.48 0.54 -1.79; Zn 40: -2.30 -1.31 2.96; Zn 67: 1.17 3.77 0.65", "about_this_form": ["The film doesn't go back once this defect is undone, so its changes include a lasting rearrangement."], "nuclei": [{"nucleus": "²H of atom 154", "is": "a hydroxyl's H", "neighbours_(and_how_many_O_each_metal_has)": "nearest O at 0.971 and 2.50 Å; its O has Zn at 1.99 Å (4 O), Zn at 2.01 Å (4 O), Zn at 2.04 Å (4 O)", "C_Q_MHz": {"r²SCAN": 0.283, "LAK": 0.283, "HSE06": 0.284}, "η": {"r²SCAN": 0.03, "LAK": 0.03, "HSE06": 0.03}}, {"nucleus": "¹⁷O of atom 123", "is": "a hydroxyl's O", "neighbours_(and_how_many_O_each_metal_has)": "Zn at 1.99 Å (4 O), Zn at 2.01 Å (4 O), Zn at 2.04 Å (4 O); H at 0.971 Å", "from_the_defect_Å": 0.97, "in_the_perfect_film": "Zn at 1.89 Å (4 O), Zn at 1.90 Å (4 O), Zn at 2.05 Å (4 O), Zn at 2.05 Å (4 O)", "moved_from_there_Å": 1.51, "in_the_perfect_film_in_r²SCAN": {"C_Q_MHz": -1.95, "η": 0.69}, "C_Q_MHz": {"r²SCAN": -6.46, "LAK": -6.69, "HSE06": -6.5}, "η": {"r²SCAN": 0.32, "LAK": 0.29, "HSE06": 0.32}}, {"nucleus": "⁶⁷Zn of atom 35", "is": "the most changed metal within 4 Å", "neighbours": "O at 1.91, 1.96, 1.98 and 1.99 Å; nearest metal Zn at 2.71 Å", "from_the_defect_Å": 2.54, "in_the_perfect_film": "O at 1.89, 1.89, 2.05 and 2.09 Å; nearest metal Zn at 2.77 Å", "moved_from_there_Å": 0.42, "in_the_perfect_film_in_r²SCAN": {"C_Q_MHz": -26.5, "η": 0.99}, "C_Q_MHz": {"r²SCAN": 32.1, "LAK": 32.6, "HSE06": 32.3}, "η": {"r²SCAN": 0.27, "LAK": 0.27, "HSE06": 0.29}}], "other_atoms_within_4_Å": {"columns": "the atom (and its neighbours), its distance from the defect in Å, C_Q in MHz in the perfect film in r²SCAN, the same here in r²SCAN, LAK and HSE06, and η here in r²SCAN", "rows": ["Zn 45 (4 O) 2.47 -30.1 -25.2 -25.5 -26.5 0.97", "O 131 (InGaZn) 2.50 3.36 2.70 -2.48 2.84 0.94", "Zn 48 (4 O) 2.59 28.0 15.1 15.3 15.7 0.47", "O 99 (GaZn2) 2.85 5.44 5.07 4.78 5.22 0.21", "O 109 (GaZn2) 2.94 4.94 4.53 4.27 4.64 0.76", "Ga 17 (4 O) 3.13 19.4 21.1 21.3 22.0 0.41", "O 149 (InZn2) 3.31 4.46 4.72 4.32 4.99 0.37", "O 91 (Zn4) 3.40 1.49 1.91 1.80 1.96 0.59", "O 117 (GaZn3) 3.42 -2.33 -2.45 -2.38 -2.51 0.95", "O 112 (GaZn3) 3.50 2.37 2.29 2.13 2.36 0.74", "O 110 (InGaZn) 3.52 5.49 5.22 4.71 5.49 0.31", "In 6 (5 O) 3.56 167 143 142 151 0.59", "Zn 57 (4 O) 3.70 27.6 28.8 29.2 29.3 0.26", "Zn 69 (4 O) 3.85 18.4 21.6 21.8 22.1 0.05", "O 82 (Zn3) 3.86 4.38 4.07 3.88 4.23 0.18", "O 113 (InGaZn2) 3.90 2.54 2.47 2.30 2.60 0.77", "Zn 41 (4 O) 3.95 9.4 -11.6 -11.7 -12.0 0.84", "Ga 13 (4 O) 3.95 15.4 15.3 15.3 15.8 0.17", "Zn 40 (4 O) 3.97 33.2 24.6 25.1 25.2 0.77", "Zn 67 (4 O) 4.00 15.4 8.1 8.3 8.5 0.92"]}, "run_times": ["r²SCAN ground state, with core levels and field gradients, in VASP, 2 runs (154 to 155 atoms): 504 to 595 s each on 16 vCPUs (AMD EPYC, Intel Xeon).", "LAK ground state, with core levels and field gradients, in VASP (155 atoms): 731 s on 16 vCPUs (AMD EPYC).", "HSE06 ground state, with core levels and field gradients, in VASP (155 atoms): 1,993 s on 16 vCPUs (Intel Xeon)."]}